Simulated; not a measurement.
{"material": "amorphous HfO₂ on In₂AsP", "family": "amorphous insulators on silicon, germanium and other cubic channels", "design": {"channel": "In2AsP", "host": "Hf", "guest": null, "share": 0.1, "nitrogen": 0}, "what": "one periodic stack of amorphous HfO₂ and In₂AsP(001), with two interfaces", "formula": "Hf48In48As20O108P20", "method": "A stack is periodic, with two abrupt interfaces on In₂AsP(001), and has no native oxide, interlayer, hydrogen or fixed charge. Both of the channel's faces end in In. The insulator has just enough extra anions to take the electrons of the faces' cut bonds. The channel is an unstrained, ordered cell of eight atoms, and not a random alloy. The insulator was melted and quenched between the faces by the learned potential PET-MAD, with every mass set to 25 u, under restraints that keep the channel whole, its back bonds free of anions, the anions apart and the film unpolarised. Then r²SCAN relaxed it for up to about eight steps at one k-point, with the channel's inner planes held, and lined up the two sides by the potentials at their atoms. The insulator's edges are medians over 6 cells of the glass alone, which PET-MAD quenched and r²SCAN relaxed. They are from PBE0 with 1/ε∞ of exact exchange, in one snapshot of PET-MAD's zero-point and 300 K vibrations. The channel's edges are HSE06's at r²SCAN's lattice, with the valence edge raised as spin–orbit coupling raises r²SCAN's. The code is our DFT code, but for the channel's lattice and spin–orbit shift and the glass's ε∞, which are VASP's.", "check_against_measurements": {"summary": "This method failed its check, against internal photoemission from one group on 12 channels and photoemission from seven groups on silicon. Between channels, a change in the insulator's conduction edge over the channel's valence edge was 0.68 eV off (root mean square), where 0.5 was allowed and predicting no change gives 0.70. A change of insulator was 0.69 eV off for electrons, against 0.64, and 0.87 for holes, against 0.92. Without silica, both were about twice as far off as predicting no change. Against internal photoemission, the conduction edges of insulators other than silica lay 0.5 eV too low on silicon, on average, and 0.5 eV too high on germanium. Barriers for holes were 0.7 eV too high on average, and Al₂O₃'s and HfO₂'s on silicon 0.9 to 2.3 eV too high. Nine of the alloy channels weren't compared, SiGe among them. The channel's gap, which the barrier for electrons subtracts, is unchecked, as are the density, the permittivity and the bonds.", "properties": {}}, "caveats": ["The potential feels no long-range field, and it sets where the ions near the interface end up, and so the interface's dipole. Melting eight pairs again in r²SCAN moved their mean barriers by up to 0.7 eV, and the standard errors leave that out.", "A stack has a gap if r²SCAN gives it over 0.3 eV at its one k-point. The others are averaged in, and the mean is unsound if they are the majority.", "By our own rule, a cell is partly crystallised if its cations' strongest Bragg peak is over half a perfect crystal's. Glassy ones have 0.15 to 0.4 of it, and some lie between.", "The hybrid's gaps of these glasses can miss those of real films by about 2 eV either way. Silica's is 9.9 eV against a measured 8.9 (Afanas'ev and Stesmans, 2000)."], "this_stack": {"electron_barrier_ev": 3.116, "hole_barrier_ev": 2.373, "r2scan_gap_at_one_k_point_ev": 1.363}, "mean_of_all_stacks": {"electron_barrier_ev": 2.99, "hole_barrier_ev": 2.499, "percent_with_a_gap": 100.0}, "partly_crystallised": false, "strongest_bragg_peak_of_the_cations": 0.208, "mean_atom_of_the_channel_faces": {"bonds_to_insulator_anions": 2.375, "bonds_to_insulator_cations": 0.062, "bonds_along_the_face": 0.0, "share_with_under_four_bonds": 0.0}, "largest_force_left_ev_angstrom": 0.036, "quench_ps": 13.8, "structure_from_learned_potential": {"lattice_angstrom": [[12.012, 0.0, 0.0], [0.0, 12.012, 0.0], [0.0, 0.0, 31.948]], "sites_fractional": [["In", 0.0581, 0.0198, 0.485], ["In", 0.2819, 0.2814, 0.4692], ["In", 0.9668, 0.4784, 0.4712], ["In", 0.2728, 0.801, 0.4657], ["In", 0.5201, 0.0172, 0.4532], ["In", 0.7363, 0.2398, 0.4665], ["In", 0.5131, 0.5108, 0.4645], ["In", 0.737, 0.746, 0.4674], ["P", 0.1258, 0.3839, 0.4294], ["As", 0.3796, 0.1453, 0.416], ["P", 0.1229, 0.8915, 0.4222], ["As", 0.3775, 0.6386, 0.4224], ["P", 0.629, 0.3777, 0.4202], ["As", 0.8929, 0.1188, 0.4323], ["P", 0.6399, 0.8789, 0.4179], ["As", 0.8715, 0.6232, 0.4211], ["In", 0.0068, 0.2503, 0.3794], ["In", 0.2482, 0.0065, 0.3748], ["In", 0.0073, 0.7536, 0.377], ["In", 0.2478, 0.5078, 0.3777], ["In", 0.5129, 0.2601, 0.3716], ["In", 0.7636, 0.0112, 0.3761], ["In", 0.5085, 0.7523, 0.3744], ["In", 0.7482, 0.5016, 0.3734], ["P", 0.125, 0.125, 0.329], ["As", 0.375, 0.375, 0.329], ["P", 0.125, 0.625, 0.329], ["As", 0.375, 0.875, 0.329], ["P", 0.625, 0.125, 0.329], ["As", 0.875, 0.375, 0.329], ["P", 0.625, 0.625, 0.329], ["As", 0.875, 0.875, 0.329], ["In", 0.004, 0.0, 0.282], ["In", 0.246, 0.25, 0.282], ["In", 0.004, 0.5, 0.282], ["In", 0.246, 0.75, 0.282], ["In", 0.504, 0.0, 0.282], ["In", 0.746, 0.25, 0.282], ["In", 0.504, 0.5, 0.282], ["In", 0.746, 0.75, 0.282], ["P", 0.125, 0.375, 0.235], ["As", 0.375, 0.125, 0.235], ["P", 0.125, 0.875, 0.235], ["As", 0.375, 0.625, 0.235], ["P", 0.625, 0.375, 0.235], ["As", 0.875, 0.125, 0.235], ["P", 0.625, 0.875, 0.235], ["As", 0.875, 0.625, 0.235], ["In", 0.004, 0.25, 0.188], ["In", 0.246, 0.0, 0.188], ["In", 0.004, 0.75, 0.188], ["In", 0.246, 0.5, 0.188], ["In", 0.504, 0.25, 0.188], ["In", 0.746, 0.0, 0.188], ["In", 0.504, 0.75, 0.188], ["In", 0.746, 0.5, 0.188], ["P", 0.125, 0.125, 0.141], ["As", 0.375, 0.375, 0.141], ["P", 0.125, 0.625, 0.141], ["As", 0.375, 0.875, 0.141], ["P", 0.625, 0.125, 0.141], ["As", 0.875, 0.375, 0.141], ["P", 0.625, 0.625, 0.141], ["As", 0.875, 0.875, 0.141], ["In", 0.0059, 0.0005, 0.0931], ["In", 0.248, 0.2468, 0.0936], ["In", 0.0083, 0.495, 0.0911], ["In", 0.2456, 0.7467, 0.094], ["In", 0.5067, 0.9993, 0.094], ["In", 0.7508, 0.2465, 0.0936], ["In", 0.4977, 0.5076, 0.0939], ["In", 0.751, 0.7412, 0.0922], ["P", 0.1383, 0.3698, 0.0419], ["As", 0.3656, 0.1077, 0.0462], ["P", 0.1331, 0.8771, 0.049], ["As", 0.3617, 0.6169, 0.0433], ["P", 0.6171, 0.3709, 0.0513], ["As", 0.8797, 0.1262, 0.0432], ["P", 0.6306, 0.877, 0.0457], ["As", 0.8684, 0.6059, 0.0428], ["In", 0.0485, 0.2101, 1.0], ["In", 0.2578, 0.9769, 0.9909], ["In", 0.9951, 0.7603, 0.0087], ["In", 0.2604, 0.4771, 0.9844], ["In", 0.4923, 0.245, 0.0068], ["In", 0.754, 0.9951, 0.996], ["In", 0.4832, 0.7703, 0.0072], ["In", 0.7306, 0.4616, 0.9954], ["Hf", 0.5829, 0.1077, 0.5576], ["O", 0.7549, 0.3928, 0.8274], ["Hf", 0.1025, 0.1223, 0.6567], ["Hf", 0.1511, 0.8758, 0.8528], ["O", 0.2023, 0.1714, 0.7855], ["Hf", 0.6511, 0.6614, 0.9064], ["O", 0.741, 0.6332, 0.5553], ["O", 0.6044, 0.782, 0.5939], ["O", 0.1898, 0.9186, 0.5197], ["Hf", 0.744, 0.2213, 0.8172], ["O", 0.3575, 0.8401, 0.9641], ["Hf", 0.4652, 0.0705, 0.6905], ["Hf", 0.7508, 0.0131, 0.704], ["O", 0.3548, 0.5551, 0.9293], ["Hf", 0.072, 0.3705, 0.8936], ["O", 0.4164, 0.6055, 0.8016], ["O", 0.7434, 0.2406, 0.8782], ["O", 0.7314, 0.8388, 0.6932], ["O", 0.0924, 0.5289, 0.8593], ["O", 0.5982, 0.0184, 0.7316], ["O", 0.8433, 0.3855, 0.6764], ["O", 0.2028, 0.2465, 0.6323], ["O", 0.8374, 0.8975, 0.8532], ["Hf", 0.4374, 0.8403, 0.603], ["O", 0.9936, 0.0019, 0.5458], ["Hf", 0.7589, 0.4237, 0.8939], ["O", 0.8676, 0.7824, 0.5058], ["O", 0.0713, 0.7523, 0.5705], ["Hf", 0.2231, 0.4199, 0.6241], ["O", 0.0728, 0.0022, 0.7984], ["Hf", 0.4819, 0.539, 0.6586], ["O", 0.4144, 0.7178, 0.5573], ["O", 0.8298, 0.6668, 0.629], ["O", 0.8564, 0.8572, 0.5886], ["O", 0.4869, 0.488, 0.7207], ["Hf", 0.1334, 0.0988, 0.9112], ["O", 0.029, 0.3399, 0.8298], ["O", 0.039, 0.9823, 0.6299], ["Hf", 0.2379, 0.6841, 0.5617], ["O", 0.9275, 0.5509, 0.5297], ["Hf", 0.892, 0.895, 0.9158], ["O", 0.6225, 0.4175, 0.654], ["O", 0.9181, 0.4066, 0.9055], ["O", 0.9891, 0.2281, 0.6836], ["O", 0.5835, 0.4903, 0.8921], ["O", 0.7009, 0.3317, 0.9472], ["Hf", 0.2248, 0.0189, 0.7592], ["O", 0.1862, 0.2284, 0.8648], ["Hf", 0.4061, 0.0911, 0.8919], ["Hf", 0.8734, 0.0494, 0.5935], ["Hf", 0.3786, 0.7146, 0.9195], ["O", 0.2209, 0.4067, 0.7884], ["Hf", 0.3151, 0.0345, 0.5258], ["O", 0.0578, 0.4228, 0.6258], ["O", 0.4196, 0.3546, 0.7765], ["O", 0.7785, 0.5873, 0.8674], ["O", 0.9233, 0.5896, 0.8037], ["O", 0.4299, 0.7024, 0.6478], ["O", 0.8889, 0.1985, 0.7854], ["O", 0.7449, 0.1826, 0.6955], ["O", 0.3225, 0.4856, 0.6656], ["O", 0.3028, 0.0951, 0.9396], ["O", 0.4862, 0.7205, 0.8728], ["O", 0.2514, 0.0035, 0.8703], ["Hf", 0.9322, 0.3179, 0.6279], ["Hf", 0.9598, 0.8867, 0.7717], ["Hf", 0.6522, 0.252, 0.6438], ["O", 0.3312, 0.6624, 0.7242], ["Hf", 0.341, 0.5147, 0.7613], ["Hf", 0.4506, 0.4086, 0.912], ["O", 0.9424, 0.414, 0.7574], ["O", 0.6044, 0.1338, 0.4937], ["O", 0.7405, 0.5573, 0.9435], ["O", 0.6794, 0.7542, 0.8427], ["Hf", 0.0486, 0.1745, 0.8189], ["O", 0.5992, 0.2157, 0.7837], ["O", 0.6069, 0.2761, 0.573], ["O", 0.3875, 0.9323, 0.4827], ["O", 0.7746, 0.9876, 0.642], ["Hf", 0.7953, 0.498, 0.7811], ["O", 0.3561, 0.3759, 0.8654], ["Hf", 0.0935, 0.6402, 0.9101], ["O", 0.9493, 0.7293, 0.8971], ["O", 0.6828, 0.0597, 0.8264], ["O", 0.3693, 0.3385, 0.6], ["O", 0.1054, 0.0571, 0.9731], ["O", 0.4998, 0.2315, 0.9101], ["O", 0.4014, 0.3667, 0.9716], ["Hf", 0.5706, 0.6456, 0.5533], ["Hf", 0.2013, 0.7531, 0.7522], ["O", 0.5538, 0.0187, 0.8991], ["O", 0.6071, 0.4748, 0.5255], ["O", 0.5351, 0.9005, 0.8183], ["O", 0.9982, 0.1255, 0.8721], ["O", 0.8314, 0.3683, 0.4967], ["O", 0.5033, 0.5217, 0.592], ["Hf", 0.0654, 0.4857, 0.7994], ["O", 0.5875, 0.6717, 0.4909], ["O", 0.322, 0.0887, 0.6626], ["Hf", 0.8739, 0.2837, 0.7264], ["Hf", 0.4274, 0.7877, 0.7029], ["O", 0.8888, 0.8744, 0.9776], ["O", 0.8227, 0.7819, 0.7742], ["O", 0.8169, 0.4355, 0.6009], ["Hf", 0.6686, 0.9188, 0.8648], ["O", 0.6195, 0.1306, 0.9848], ["Hf", 0.5311, 0.0563, 0.7917], ["O", 0.2186, 0.7437, 0.8868], ["O", 0.2412, 0.8624, 0.7968], ["O", 0.2065, 0.1337, 0.4938], ["Hf", 0.5553, 0.3396, 0.7409], ["Hf", 0.8594, 0.7184, 0.8403], ["O", 0.6327, 0.635, 0.6735], ["Hf", 0.1171, 0.9188, 0.5802], ["O", 0.0225, 0.7928, 0.8215], ["O", 0.0607, 0.8159, 0.7324], ["O", 0.416, 0.1394, 0.8303], ["O", 0.9944, 0.1753, 0.6041], ["O", 0.1399, 0.4836, 0.9349], ["O", 0.0848, 0.2511, 0.9382], ["O", 0.5236, 0.2338, 0.695], ["O", 0.4089, 0.1773, 0.546], ["O", 0.661, 0.6086, 0.7827], ["O", 0.2955, 0.8752, 0.7192], ["Hf", 0.7793, 0.4712, 0.5434], ["Hf", 0.5366, 0.7187, 0.8102], ["O", 0.2355, 0.5299, 0.5788], ["O", 0.0544, 0.9355, 0.9013], ["Hf", 0.6571, 0.1684, 0.9262], ["O", 0.7913, 0.208, 0.6149], ["O", 0.7228, 0.8145, 0.9155], ["O", 0.8046, 0.5783, 0.7188], ["O", 0.2669, 0.8333, 0.5973], ["O", 0.5301, 0.6944, 0.9509], ["O", 0.236, 0.0572, 0.5828], ["O", 0.1715, 0.5968, 0.7695], ["O", 0.4802, 0.9143, 0.6614], ["O", 0.7742, 0.0305, 0.9276], ["O", 0.1043, 0.6904, 0.967], ["Hf", 0.7425, 0.8105, 0.6302], ["Hf", 0.7645, 0.5303, 0.6591], ["Hf", 0.7095, 0.71, 0.733], ["O", 0.4657, 0.9758, 0.5652], ["O", 0.7346, 0.0521, 0.5588], ["Hf", 0.3426, 0.1707, 0.6091], ["O", 0.3938, 0.0636, 0.749], ["O", 0.2191, 0.675, 0.503], ["O", 0.5458, 0.7673, 0.7466], ["O", 0.5279, 0.1359, 0.6255], ["Hf", 0.9046, 0.7143, 0.5579], ["O", 0.4043, 0.387, 0.4988], ["Hf", 0.3061, 0.281, 0.8185], ["O", 0.1354, 0.0562, 0.7116], ["O", 0.724, 0.3659, 0.7471], ["O", 0.8804, 0.0022, 0.7378], ["Hf", 0.4812, 0.375, 0.5557]]}, "structure_after_r2scan": {"lattice_angstrom": [[12.012, 0.0, 0.0], [0.0, 12.012, 0.0], [0.0, 0.0, 31.948]], "sites_fractional": [["In", 0.0541, 0.0199, 0.4872], ["In", 0.281, 0.2808, 0.4722], ["In", 0.9646, 0.4754, 0.4726], ["In", 0.2701, 0.8018, 0.4667], ["In", 0.517, 0.0175, 0.4554], ["In", 0.7347, 0.2407, 0.4689], ["In", 0.5121, 0.5096, 0.4674], ["In", 0.7328, 0.7448, 0.4662], ["P", 0.1254, 0.383, 0.4306], ["As", 0.3774, 0.1462, 0.4179], ["P", 0.1201, 0.8932, 0.4232], ["As", 0.3771, 0.6377, 0.4246], ["P", 0.6273, 0.3773, 0.4222], ["As", 0.8901, 0.119, 0.4336], ["P", 0.6351, 0.8803, 0.4182], ["As", 0.8707, 0.6206, 0.4221], ["In", 0.0056, 0.2497, 0.38], ["In", 0.2475, 0.0061, 0.3756], ["In", 0.0065, 0.7532, 0.3776], ["In", 0.2481, 0.5078, 0.3785], ["In", 0.5121, 0.2591, 0.3726], ["In", 0.7619, 0.0108, 0.3766], ["In", 0.5059, 0.7501, 0.3749], ["In", 0.7467, 0.5, 0.374], ["P", 0.125, 0.125, 0.329], ["As", 0.375, 0.375, 0.329], ["P", 0.125, 0.625, 0.329], ["As", 0.375, 0.875, 0.329], ["P", 0.625, 0.125, 0.329], ["As", 0.875, 0.375, 0.329], ["P", 0.625, 0.625, 0.329], ["As", 0.875, 0.875, 0.329], ["In", 0.004, 0.0, 0.282], ["In", 0.246, 0.25, 0.282], ["In", 0.004, 0.5, 0.282], ["In", 0.246, 0.75, 0.282], ["In", 0.504, 0.0, 0.282], ["In", 0.746, 0.25, 0.282], ["In", 0.504, 0.5, 0.282], ["In", 0.746, 0.75, 0.282], ["P", 0.125, 0.375, 0.235], ["As", 0.375, 0.125, 0.235], ["P", 0.125, 0.875, 0.235], ["As", 0.375, 0.625, 0.235], ["P", 0.625, 0.375, 0.235], ["As", 0.875, 0.125, 0.235], ["P", 0.625, 0.875, 0.235], ["As", 0.875, 0.625, 0.235], ["In", 0.004, 0.25, 0.188], ["In", 0.246, 0.0, 0.188], ["In", 0.004, 0.75, 0.188], ["In", 0.246, 0.5, 0.188], ["In", 0.504, 0.25, 0.188], ["In", 0.746, 0.0, 0.188], ["In", 0.504, 0.75, 0.188], ["In", 0.746, 0.5, 0.188], ["P", 0.125, 0.125, 0.141], ["As", 0.375, 0.375, 0.141], ["P", 0.125, 0.625, 0.141], ["As", 0.375, 0.875, 0.141], ["P", 0.625, 0.125, 0.141], ["As", 0.875, 0.375, 0.141], ["P", 0.625, 0.625, 0.141], ["As", 0.875, 0.875, 0.141], ["In", 0.0037, 0.002, 0.0932], ["In", 0.2475, 0.2473, 0.0936], ["In", 0.0053, 0.4976, 0.0911], ["In", 0.2453, 0.7461, 0.0943], ["In", 0.5052, 0.0005, 0.0939], ["In", 0.7495, 0.2464, 0.094], ["In", 0.4953, 0.509, 0.0941], ["In", 0.751, 0.7395, 0.092], ["P", 0.1324, 0.3692, 0.0437], ["As", 0.3611, 0.1056, 0.047], ["P", 0.1283, 0.8747, 0.0502], ["As", 0.3561, 0.6132, 0.0439], ["P", 0.6098, 0.3663, 0.0533], ["As", 0.8729, 0.1232, 0.0438], ["P", 0.626, 0.8734, 0.0468], ["As", 0.8629, 0.6023, 0.0419], ["In", 0.0416, 0.2082, 0.0024], ["In", 0.2501, 0.9742, 0.9927], ["In", 0.9906, 0.7583, 0.0096], ["In", 0.248, 0.4755, 0.9855], ["In", 0.4865, 0.2428, 0.0069], ["In", 0.7462, 0.991, 0.9972], ["In", 0.4758, 0.7682, 0.0086], ["In", 0.7184, 0.4554, 0.9967], ["Hf", 0.5761, 0.1036, 0.5598], ["O", 0.7416, 0.3889, 0.8298], ["Hf", 0.0994, 0.1205, 0.6587], ["Hf", 0.1377, 0.8709, 0.855], ["O", 0.1875, 0.1638, 0.7887], ["Hf", 0.6372, 0.6572, 0.9084], ["O", 0.7435, 0.64, 0.5579], ["O", 0.5984, 0.7794, 0.5977], ["O", 0.1857, 0.9192, 0.5214], ["Hf", 0.7279, 0.2186, 0.818], ["O", 0.3488, 0.8368, 0.9661], ["Hf", 0.4486, 0.0671, 0.6934], ["Hf", 0.7373, 0.0049, 0.7067], ["O", 0.3406, 0.5509, 0.9312], ["Hf", 0.0568, 0.3643, 0.896], ["O", 0.4025, 0.5985, 0.8039], ["O", 0.7253, 0.2356, 0.8792], ["O", 0.7092, 0.8338, 0.6946], ["O", 0.0784, 0.5233, 0.8618], ["O", 0.5822, 0.0142, 0.7336], ["O", 0.8304, 0.3783, 0.6793], ["O", 0.1944, 0.2478, 0.6319], ["O", 0.8241, 0.8909, 0.8546], ["Hf", 0.4308, 0.8371, 0.6053], ["O", 0.9892, 0.0015, 0.5482], ["Hf", 0.7444, 0.4179, 0.8956], ["O", 0.8671, 0.7923, 0.5023], ["O", 0.0687, 0.7528, 0.57], ["Hf", 0.2125, 0.4199, 0.6256], ["O", 0.0587, 0.9943, 0.8025], ["Hf", 0.4676, 0.5333, 0.6609], ["O", 0.4112, 0.7138, 0.5592], ["O", 0.8123, 0.6625, 0.6389], ["O", 0.8551, 0.8506, 0.5899], ["O", 0.4698, 0.4799, 0.723], ["Hf", 0.1224, 0.0936, 0.9136], ["O", 0.0164, 0.3341, 0.8324], ["O", 0.0365, 0.9804, 0.6321], ["Hf", 0.2339, 0.6827, 0.5621], ["O", 0.9271, 0.5545, 0.5305], ["Hf", 0.8793, 0.8899, 0.9172], ["O", 0.6085, 0.4081, 0.6577], ["O", 0.9023, 0.397, 0.9091], ["O", 0.9824, 0.2256, 0.6862], ["O", 0.5692, 0.4859, 0.894], ["O", 0.6847, 0.3268, 0.9491], ["Hf", 0.2087, 0.0125, 0.7617], ["O", 0.1731, 0.221, 0.8675], ["Hf", 0.3952, 0.0863, 0.8942], ["Hf", 0.869, 0.0473, 0.5966], ["Hf", 0.3654, 0.7105, 0.9215], ["O", 0.207, 0.3998, 0.7907], ["Hf", 0.3107, 0.034, 0.5278], ["O", 0.0481, 0.4216, 0.6298], ["O", 0.4067, 0.3497, 0.78], ["O", 0.7671, 0.5814, 0.8708], ["O", 0.9094, 0.5812, 0.8068], ["O", 0.4182, 0.6979, 0.6502], ["O", 0.8759, 0.1932, 0.7881], ["O", 0.7336, 0.1739, 0.6984], ["O", 0.3057, 0.4842, 0.669], ["O", 0.2924, 0.0906, 0.9421], ["O", 0.4728, 0.716, 0.8753], ["O", 0.2391, 0.9968, 0.8733], ["Hf", 0.9233, 0.3152, 0.6309], ["Hf", 0.9437, 0.8796, 0.7756], ["Hf", 0.6422, 0.2451, 0.6468], ["O", 0.318, 0.6579, 0.7268], ["Hf", 0.3266, 0.5083, 0.7634], ["Hf", 0.4368, 0.4039, 0.9139], ["O", 0.9302, 0.4067, 0.7596], ["O", 0.6022, 0.1325, 0.4969], ["O", 0.7259, 0.5527, 0.9458], ["O", 0.665, 0.7464, 0.8455], ["Hf", 0.0329, 0.1679, 0.8216], ["O", 0.5814, 0.2107, 0.7868], ["O", 0.5987, 0.2704, 0.5775], ["O", 0.3855, 0.9318, 0.4853], ["O", 0.783, 0.9798, 0.6465], ["Hf", 0.7831, 0.4918, 0.7825], ["O", 0.3395, 0.3677, 0.8688], ["Hf", 0.0814, 0.6351, 0.912], ["O", 0.9363, 0.7238, 0.9004], ["O", 0.6696, 0.0545, 0.8277], ["O", 0.3672, 0.3408, 0.604], ["O", 0.0965, 0.0544, 0.9763], ["O", 0.4859, 0.2256, 0.914], ["O", 0.3919, 0.3661, 0.9744], ["Hf", 0.5688, 0.6465, 0.556], ["Hf", 0.1868, 0.7472, 0.7541], ["O", 0.5432, 0.0138, 0.9016], ["O", 0.6082, 0.4744, 0.5294], ["O", 0.5213, 0.8953, 0.8208], ["O", 0.9841, 0.1242, 0.8757], ["O", 0.8301, 0.3683, 0.5001], ["O", 0.5024, 0.5222, 0.595], ["Hf", 0.0522, 0.479, 0.8017], ["O", 0.5882, 0.6697, 0.4936], ["O", 0.3043, 0.0944, 0.666], ["Hf", 0.8638, 0.2753, 0.7285], ["Hf", 0.4126, 0.783, 0.7051], ["O", 0.8817, 0.8713, 0.9793], ["O", 0.8083, 0.7729, 0.7764], ["O", 0.8087, 0.4347, 0.6032], ["Hf", 0.6548, 0.9132, 0.8656], ["O", 0.6137, 0.1261, 0.9874], ["Hf", 0.5168, 0.0509, 0.7935], ["O", 0.2056, 0.7394, 0.8894], ["O", 0.2275, 0.8544, 0.7994], ["O", 0.202, 0.1355, 0.4969], ["Hf", 0.5411, 0.3347, 0.7436], ["Hf", 0.8458, 0.7101, 0.8427], ["O", 0.6131, 0.621, 0.68], ["Hf", 0.1139, 0.9179, 0.5821], ["O", 0.008, 0.7854, 0.8249], ["O", 0.0462, 0.8137, 0.7359], ["O", 0.4029, 0.1338, 0.8329], ["O", 0.9884, 0.1741, 0.6071], ["O", 0.1234, 0.4783, 0.9374], ["O", 0.077, 0.2474, 0.9411], ["O", 0.5103, 0.228, 0.6985], ["O", 0.4023, 0.177, 0.5487], ["O", 0.6472, 0.6029, 0.7852], ["O", 0.2805, 0.8703, 0.7217], ["Hf", 0.7795, 0.4763, 0.5457], ["Hf", 0.5227, 0.7117, 0.8123], ["O", 0.2287, 0.5294, 0.5803], ["O", 0.0419, 0.9322, 0.9035], ["Hf", 0.6456, 0.1619, 0.9278], ["O", 0.7844, 0.2026, 0.6186], ["O", 0.7091, 0.811, 0.9177], ["O", 0.7899, 0.5699, 0.7222], ["O", 0.2619, 0.8301, 0.5989], ["O", 0.5176, 0.6877, 0.9533], ["O", 0.2332, 0.054, 0.5854], ["O", 0.1584, 0.5916, 0.7725], ["O", 0.461, 0.9122, 0.6637], ["O", 0.7651, 0.0272, 0.9298], ["O", 0.1008, 0.6843, 0.9692], ["Hf", 0.7406, 0.8077, 0.6317], ["Hf", 0.7488, 0.5221, 0.6631], ["Hf", 0.6926, 0.7032, 0.7345], ["O", 0.4601, 0.9729, 0.5674], ["O", 0.7253, 0.0443, 0.5642], ["Hf", 0.3356, 0.1727, 0.6114], ["O", 0.3772, 0.0584, 0.7518], ["O", 0.2164, 0.6744, 0.5036], ["O", 0.5304, 0.7633, 0.7494], ["O", 0.5174, 0.1295, 0.6293], ["Hf", 0.9045, 0.7216, 0.553], ["O", 0.4033, 0.3878, 0.5024], ["Hf", 0.292, 0.2745, 0.8208], ["O", 0.1204, 0.054, 0.7147], ["O", 0.7119, 0.3543, 0.751], ["O", 0.8594, 0.9957, 0.7437], ["Hf", 0.4794, 0.3751, 0.5594]]}, "definitions": "The barrier for holes is the channel's valence edge less the insulator's, and that for electrons is the insulator's conduction edge less the channel's. By our own rule, the glass's valence edge passes over one filled level for every 20 anions, which in oxides usually puts it 0.2 to 0.7 eV under the highest, and with nitrogen can put it further. Its conduction edge passes over up to as many empty levels that are spread over fewer than ten atoms.", "run_times": ["r²SCAN and HSE06 on the channel's crystal in our DFT code (8 atoms): 118 s on 16 vCPUs (AMD EPYC).", "melt, quench and vibrations of the glass with PET-MAD, 6 runs (99 atoms): 858 to 1,550 s each on 4 vCPUs (AMD EPYC, Intel Xeon).", "r²SCAN relaxation of the glass in our DFT code, 6 runs (99 atoms): 121 to 575 s each on 16 vCPUs (AMD EPYC, Intel Xeon).", "levels of the glass in our DFT code, once with HSE06 and twice with dielectric-dependent PBE0, 6 runs (99 atoms): 457 to 883 s each on 16 vCPUs (AMD EPYC, Intel Xeon).", "melt and quench of the insulator on the channel with PET-MAD, 10 runs (244 atoms): 609 to 1,620 s each on 16 vCPUs (AMD EPYC, Intel Xeon).", "r²SCAN relaxation of the stack in our DFT code, 10 runs (244 atoms): 411 to 1,576 s each on 16 vCPUs (AMD EPYC, Intel Xeon)."]}